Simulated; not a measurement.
{"conductor": "Al3Sc (L12)", "boundary": "Σ11 (113)[1-10] symmetric tilt boundary", "disorientation_deg": 50.5, "guest": "Cu in place of Al", "series": ["The resistance that guests add to the Σ11 (113)[1-10] symmetric tilt boundary of Al3Sc (L12)", "The resistance that Cu adds to conductors' grain boundaries"], "method": "Landauer transmission at zero bias between two semi-infinite perfect crystals, from plane-wave PAW DFT in our DFT code, in r²SCAN, PBEsol and LAK (the meta-GGA of Lebeda, Aschebrock and Kümmel), all on one structure. The junction's potential comes from a slab of 156 atoms, with about 15 Å or more of each crystal, k-points that span 38 Å or more, a Gaussian smearing of 0.1 eV and no search for lower electronic states. Each crystal's potential comes from a bulk run of its own. The plane waves fade out smoothly around 450 eV in r²SCAN, 360 eV in PBEsol and 570 eV in LAK. The conductance per area, G, is averaged over the electrons' energies at 300 K, with the atoms at rest, and is summed over 727 inequivalent k-points in r²SCAN, which the program refined. With G₁ and G₂ the perfect crystals' ballistic conductances, the specific resistance is 1/G − (1/G₁ + 1/G₂)/2, a formula that takes the arriving electrons' directions to be randomised. 1 fΩ m² is 10⁻¹⁵ Ω m². Those sizes and methods are of the cell with 1.81 guests per nm². The clean boundary has the same cutoffs, in its own repeat.", "structure_found_by": "The clean boundary is flat, ordered and at 0 K. 1,468 trials on interatomic potentials, ranked by the learned potential PET-MAD, proposed its forms, at the crystal's own composition. r²SCAN relaxed the best in a periodic bicrystal, whose boundaries are about 14 Å apart, and this is the lowest that ended soundly, or the simplest that ties with it. It was then set between two perfect crystals at r²SCAN's lattice, which were held at the offset of that bicrystal's grains, and r²SCAN relaxed the 19 Å between them again, in a slab with about 7 Å or more of each. At 0.9 guests per nm², a learned potential proposed the guest's sites, r²SCAN relaxed 7 of them, and the lowest sound one was taken. Each denser cell starts from that site in a smaller repeat, with no new search, so it needn't be the lowest form at its coverage, and whether it would form wasn't calculated. Every cell was relaxed as a bicrystal with guests at one of its two boundaries, whose grains could part and slide, and then between perfect crystals as the clean one was. The guests are an ordered array, and not a random one. The dilute guest had no moment over 0.1 μB, so no cell has spin.", "tests": "On 15 ordered grain boundaries in 11 conductors, 25 Å of each crystal in the slab changed the resistance by at most 0.5%. Relaxing a region about 10 Å thicker around each of those boundaries changed its resistance by at most 2%. As a second code, SIESTA with TBtrans repeated 200 of our smaller ordered boundaries in PBEsol, on the same structures and by the same formula. Of those, 95 had a guest, and 183 were drawn at random. It gave no result on 2 more. Our DFT code's whole resistance differed from SIESTA's by a median 1.3%, and by at most 20%. In seven null tests, in which the guest was the host's own atom in a shaken supercell, the resistance came within 1.5% of the clean boundary's, and our margin for a real change is twice that. Without the refined run, what the guests add in the main method moved by a median 0.2% of the clean boundary's resistance, and by at most 3%, in 51 cells of 19 cases. A null test at copper's coherent twin was then 3.6% off, so without that run the margin is 7% at a boundary that reflects under a tenth.", "lab_check": "We found no usable measurement of what a known amount of an impurity adds to a boundary's resistance. On elemental metals' clean boundaries this method missed its lab check, as in earlier studies, since real polycrystals resisted up to several times as much.", "the_dilute_site": {"about": "In r²SCAN, PBEsol and RPBE, on r²SCAN's structures, scaled to each method's lattice, at a fixed length and at 0 K. A negative energy favours the boundary over the guest's lowest such site in the bulk. In 20 tests, twice the area moved such an energy by about 0.04 eV on average (3 to 6% of the mean size), and by 0.2 eV at most. The lab check above isn't of these energies.", "sort": "in place of Al", "distance_from_the_boundary's_plane_A": 1.39, "segregation_energy_eV": {"r²SCAN": 0.11, "PBEsol": 0.12, "RPBE": 0.14}}, "by_coverage": [{"guests_per_nm2": 0.9, "guests'_spacing_along_their_rows_and_between_those_A": [10.0, 11.1], "doubts": ["Some of these results are doubtful; see the notes after them."], "results": {"r²SCAN": {"specific_resistance_fOhm_m2": 1.79, "conductance_per_fOhm_m2": 0.283, "perfect_crystal's_ballistic_conductance_per_fOhm_m2": 0.572, "percent_of_channels_reflected": 50.6, "program's_estimate_of_the_k_sum's_error_in_the_conductance_percent": 0.6}, "PBEsol": {"specific_resistance_fOhm_m2": 1.76, "conductance_per_fOhm_m2": 0.2859, "perfect_crystal's_ballistic_conductance_per_fOhm_m2": 0.575, "percent_of_channels_reflected": 50.3, "program's_estimate_of_the_k_sum's_error_in_the_conductance_percent": 0.6}, "LAK": {"specific_resistance_fOhm_m2": 1.82, "conductance_per_fOhm_m2": 0.2798, "perfect_crystal's_ballistic_conductance_per_fOhm_m2": 0.571, "percent_of_channels_reflected": 51.0, "program's_estimate_of_the_k_sum's_error_in_the_conductance_percent": 0.7}}, "clean_boundary's_specific_resistance_fOhm_m2": {"r²SCAN": 1.74, "PBEsol": 1.71, "LAK": 1.78}, "added_resistance_fOhm_m2": {"r²SCAN": 0.05, "PBEsol": 0.04, "LAK": 0.05}, "added_as_percent_of_the_clean": {"r²SCAN": 3, "PBEsol": 3, "LAK": 3}, "agreement": "The change is within our margin of 3% in every method.", "in_r²SCAN": {"guest's_neighbours_within_1.25_times_its_shortest_bonds_A": {"Al": [2.6, 2.74, 2.75, 2.77, 2.8, 2.81, 2.82, 2.95], "Sc": [2.89, 2.94, 3.02]}, "widening_over_the_clean_boundary_A": -0.03, "grains'_slide_from_the_start_A": 0.01, "largest_change_in_a_distance_under_3.5_A_from_the_start_A": 0.01, "guest's_Bader_charge_e": -1.0}, "notes_on_the_results": {"doubts": ["In r²SCAN and PBEsol and LAK this cell or the clean one lacks the second, refined self-consistent run, so their difference is less sure."]}}, {"guests_per_nm2": 1.81, "guests'_spacing_along_their_rows_and_between_those_A": [5.8, 9.6], "doubts": ["Some of these results are doubtful; see the notes after them."], "results": {"r²SCAN": {"specific_resistance_fOhm_m2": 1.89, "conductance_per_fOhm_m2": 0.2751, "perfect_crystal's_ballistic_conductance_per_fOhm_m2": 0.572, "percent_of_channels_reflected": 51.9, "program's_estimate_of_the_k_sum's_error_in_the_conductance_percent": 0.5}, "PBEsol": {"specific_resistance_fOhm_m2": 1.85, "conductance_per_fOhm_m2": 0.2783, "perfect_crystal's_ballistic_conductance_per_fOhm_m2": 0.575, "percent_of_channels_reflected": 51.6, "program's_estimate_of_the_k_sum's_error_in_the_conductance_percent": 0.6}, "LAK": {"specific_resistance_fOhm_m2": 1.92, "conductance_per_fOhm_m2": 0.2723, "perfect_crystal's_ballistic_conductance_per_fOhm_m2": 0.57, "percent_of_channels_reflected": 52.3, "program's_estimate_of_the_k_sum's_error_in_the_conductance_percent": 0.6}}, "clean_boundary's_specific_resistance_fOhm_m2": {"r²SCAN": 1.74, "PBEsol": 1.71, "LAK": 1.78}, "added_resistance_fOhm_m2": {"r²SCAN": 0.15, "PBEsol": 0.14, "LAK": 0.14}, "added_as_percent_of_the_clean": {"r²SCAN": 9, "PBEsol": 8, "LAK": 8}, "agreement": "All 3 methods with a value have it raise the resistance, by 8% to 9%.", "in_r²SCAN": {"guest's_neighbours_within_1.25_times_its_shortest_bonds_A": {"Al": [2.6, 2.74, 2.74, 2.75, 2.79, 2.83, 2.95, 2.95], "Sc": [2.87, 2.95, 3.01]}, "widening_over_the_clean_boundary_A": -0.06, "grains'_slide_from_the_start_A": 0.05, "largest_change_in_a_distance_under_3.5_A_from_the_start_A": 0.06, "guest's_Bader_charge_e": -0.99}, "notes_on_the_results": {"doubts": ["In r²SCAN and PBEsol and LAK this cell or the clean one lacks the second, refined self-consistent run, so their difference is less sure."]}}], "the_boundary": {"about": "In r²SCAN, for the clean boundary in the periodic bicrystal. A bond joins unlike atoms within 3.61 Å. An atom is disturbed if its neighbours lie, as a root mean square, over a tenth of the shortest bond from their places in either grain.", "lattice_constants_A": [4.087, 4.087, 4.087], "energy_J_m2": 0.538, "excess_volume_A3_per_A2": 0.29, "repeat's_area_A2": 55.4, "the_boundary's_plane_is": "a mirror", "disturbed_atoms_per_nm2": 21.7, "net_bonds_missing_per_nm2": 7.2, "shortest_distances_A": {"bicrystal": {"Al–Al": 2.71, "Al–Sc": 2.82, "Sc–Sc": 2.94}, "bulk": {"Al–Al": 2.89, "Al–Sc": 2.89, "Sc–Sc": 4.09}}}, "structure_at_1.81_guests_per_nm2": {"guest's_place_among_the_atoms_between_counted_from_0": 26, "repeat_in_the_plane_A": [[5.7793, 0.0, 0.0], [2.8897, 9.584, 0.0]], "lower_crystal": {"fills_the_heights_below_A": 4.456, "vectors_A": [[5.7793, 0.0, 0.0], [2.8897, 9.584, 0.0], [2.8897, 2.6138, 1.2322]], "atoms_A": [["Sc", 4.335, -1.305, 6.304], ["Al", 2.89, -0.869, 8.769], ["Al", 5.78, -0.869, 8.769], ["Al", 4.335, 1.309, 7.536]]}, "atoms_between_A": [["Al", 2.891, 0.867, 5.072], ["Al", 5.78, 0.868, 5.073], ["Al", 7.224, 5.661, 5.085], ["Sc", 4.334, 5.658, 5.08], ["Al", 5.783, 3.484, 6.312], ["Al", 2.89, 3.485, 6.313], ["Al", 4.334, 8.272, 6.308], ["Sc", 7.223, 8.271, 6.313], ["Al", 4.341, 1.306, 7.531], ["Sc", 1.452, 1.298, 7.534], ["Al", 5.773, 6.09, 7.546], ["Al", 2.888, 6.091, 7.55], ["Al", 5.781, 8.701, 8.781], ["Al", 2.892, 8.702, 8.783], ["Al", 1.447, 3.917, 8.793], ["Sc", 4.335, 3.928, 8.806], ["Sc", 7.207, 6.53, 9.976], ["Al", 5.787, 1.726, 9.979], ["Al", 2.898, 1.734, 9.988], ["Al", 4.303, 6.535, 10.122], ["Sc", 4.358, 9.172, 11.214], ["Al", 5.8, 4.387, 11.268], ["Al", 2.873, 4.437, 11.308], ["Al", 7.274, 9.054, 11.328], ["Sc", 4.354, 2.184, 12.352], ["Al", 1.466, 2.176, 12.423], ["Cu", 2.867, 6.94, 12.426], ["Al", 5.816, 7.004, 12.482], ["Al", 4.266, 4.932, 13.765], ["Al", 2.897, 9.561, 13.778], ["Al", 2.825, 0.006, 13.803], ["Sc", 7.164, 4.72, 13.824], ["Al", 2.842, 7.014, 15.023], ["Al", 5.727, 6.985, 15.155], ["Al", 1.369, 2.155, 15.177], ["Sc", 4.262, 2.176, 15.265], ["Al", 2.829, 4.39, 16.331], ["Al", 7.175, 9.096, 16.328], ["Al", 5.732, 4.375, 16.342], ["Sc", 4.28, 9.152, 16.401], ["Al", 4.28, 6.521, 17.566], ["Sc", 7.18, 6.522, 17.615], ["Al", 5.723, 1.72, 17.635], ["Al", 2.831, 1.724, 17.637], ["Sc", 4.279, 3.911, 18.819], ["Al", 1.39, 3.905, 18.828], ["Al", 2.837, 8.691, 18.846], ["Al", 5.729, 8.689, 18.846], ["Al", 5.726, 6.082, 20.073], ["Al", 2.837, 6.082, 20.076], ["Sc", 1.391, 1.287, 20.088], ["Al", 4.28, 1.294, 20.091], ["Al", 5.729, 3.474, 21.309], ["Al", 2.834, 3.475, 21.31], ["Al", 4.282, 8.258, 21.314], ["Sc", 7.172, 8.261, 21.313], ["Al", 2.837, 0.856, 22.549], ["Al", 5.728, 0.856, 22.549], ["Al", 7.172, 5.651, 22.539], ["Sc", 4.282, 5.647, 22.544]], "upper_crystal": {"fills_the_heights_above_A": 23.167, "vectors_A": [[-5.7793, 0.0, 0.0], [-2.8897, -9.584, 0.0], [-2.8897, -2.6138, 1.2322]], "atoms_A": [["Sc", 4.283, 3.912, 18.854], ["Al", 5.728, 3.477, 21.319], ["Al", 2.838, 3.477, 21.319], ["Al", 4.283, 1.299, 20.086]]}}, "notes_on_the_results": {"doubts": ["In r²SCAN the guest hardly binds to this boundary, if at all, so it wouldn't gather there. Its site lies 1.4 Å from the plane."]}, "run_times": ["r²SCAN relaxation between two leads, in our DFT code (108 atoms): 16 s on one H200.", "r²SCAN relaxation of a bicrystal and its third vector, in our DFT code, 2 runs (88 to 176 atoms): 12 to 18 s each on one H100.", "r²SCAN relaxation of a bicrystal and its third vector, in our DFT code, 2 runs (88 to 176 atoms): 26 to 33 s each on 32 vCPUs (AMD EPYC, AMD EPYC 9755).", "r²SCAN relaxation between two leads, in our DFT code, 2 runs (108 to 216 atoms): 18 to 19 s each on one H100.", "r²SCAN transmission in our DFT code (312 atoms): 449 s on one H100.", "PBEsol transmission in our DFT code (312 atoms): 331 s on one H100.", "LAK transmission in our DFT code, 2 runs (156 to 312 atoms): 214 to 675 s each on one H100.", "r²SCAN transmission in our DFT code, 2 runs (156 atoms): 808 to 2,477 s each on 32 vCPUs (AMD EPYC, AMD EPYC 9755).", "PBEsol transmission in our DFT code, 2 runs (156 atoms): 564 to 1,689 s each on 32 vCPUs (AMD EPYC, AMD EPYC 9755).", "LAK transmission in our DFT code (156 atoms): 2,196 s on 32 vCPUs (AMD EPYC 9755)."]}